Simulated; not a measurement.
{"formula": "Ti2Rh3Ir3", "space_group": "Pm", "property": "orbital make-up of the electronic states", "method": {"name": "r²SCAN, with Löwdin's projections of the states", "program": "our DFT code", "known_error": "In our tests on 61 crystals, our DFT code and VASP agreed within 0.05 eV on a centre and 1 point on a share nine times in ten, but another choice of orbitals often changes a share by 10 to 60% of itself, and typically moves a centre by 0.1 eV, or by 0.3 for an early metal's d and 0.7 for a metal's p."}, "notes": ["Our DFT code projects the states on free atoms' orbitals, made orthogonal by Löwdin's method, and our own script averages over energy, so counts and shares are approximate.", "A shell's centre is the mean energy of the middle 80% of its filled states, over all its element's atoms, and its marks are the means around their 10% and 90% points. Its count includes its share of the bonds, so a formally empty shell has one too.", "Energies are from the Fermi level, and states are counted down to −12 eV, or −17 for Ti 3d. A shell may have gaps between its marks, so its centre is a mean and needn't be a level. Weight in a distant band can pull a mark far out, and the centre too.", "Densities of states are of both spins, and are converged to about 5%, except beside narrow peaks and in dips. Those at the Fermi level are averaged over about 0.1 eV, so beside a steep edge they take in its tail.", "The rest of the states lies in shells that aren't named, such as most elements' outer s, or in no orbital, as between the atoms. Most metals' empty p shells aren't projected on, so their neighbours' counts and shares take in part of that weight.", "These states are calculated without spin–orbit coupling, which would split Ir 5d."], "caution": "The crystal's structure or ground state is in some doubt; see the notes after the results.", "structure": {"cell": {"a": 5.458, "b": 4.369, "c": 5.473, "beta": 119.76}, "sites": [["Ti", "1a", 0, 0, 0], ["Ti", "1b", 0.3344, 0.5, 0.6724], ["Rh", "1a", 0.502, 0, 0.5041], ["Rh", "1a", 0.9986, 0, 0.5022], ["Rh", "1b", 0.8346, 0.5, 0.1709], ["Ir", "1a", 0.5025, 0, 0.0054], ["Ir", "1b", 0.3366, 0.5, 0.1704], ["Ir", "1b", 0.8335, 0.5, 0.6672]], "relaxed_in": "r²SCAN", "starting_structure": "a calculated one from the Open Quantum Materials Database"}, "values": {"filled_shells": {"Ti 3d": {"electrons_per_atom": 2.8, "centre_eV": -2.49, "lower_mark_eV": -5.4, "upper_mark_eV": -0.4}, "Rh 4d": {"electrons_per_atom": 8.2, "centre_eV": -3.02, "lower_mark_eV": -5.4, "upper_mark_eV": -0.9}, "Ir 5d": {"electrons_per_atom": 7.9, "centre_eV": -3.31, "lower_mark_eV": -5.6, "upper_mark_eV": -0.9}}, "states_at_the_fermi_level_per_eV_per_atom": 0.69, "mean_states_per_eV_per_atom_in_ranges_from_the_fermi_level": {"−1.5 to 0 eV": 1.06, "−0.3 to 0 eV": 0.81, "0 to 0.3 eV": 0.76, "0 to 1.5 eV": 0.61}, "shares_at_the_fermi_level_percent": {"Ti 3d": 29, "Rh 4d": 27, "Ir 5d": 27, "the rest": 17}, "states_at_the_fermi_level_per_eV_per_atom_of_its_element": {"Ti 3d": 0.79, "Rh 4d": 0.5, "Ir 5d": 0.49}}, "ground_state": {"method": "r²SCAN", "program": "our DFT code", "energy_above_hull_meV_per_atom": 37, "magnetic_order": "none"}, "notes_on_the_results": {"notes": ["Within 1.5 eV of the Fermi level the density of states, per eV and atom and averaged over about 0.1 eV, is highest (1.36) at −1.00 eV. Within 1.5 eV of the Fermi level it is lowest (0.43) at +1.20 eV.", "The remaining notes are on the crystal's structure and ground state.", "Another structure of this formula, one from Alexandria in space group Pmmm, lies 36 meV per atom below the crystal."]}, "run_times": {"this_property": ["Our DFT code, r²SCAN single point with density of states (8 atoms, 8×8×8 k-mesh, 2,940-point k-mesh for the density of states): 1.9 min on 16 vCPUs (Intel Xeon)."]}}